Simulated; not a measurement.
{"formula": "Hg3UTe2Cl6", "space_group": "P2_1/c", "property": "refractive index and optical absorption", "method": {"name": "r²SCAN+rVV10 by independent particles, moved to HSE06's gap, without excitons, local fields, phonons or spin–orbit coupling", "program": "dft", "known_error": "We have no test on magnets, and in our tests on 54 other crystals with direct gaps over 1.2 eV, it missed the refractive index measured below the gap by 3% on average."}, "notes": ["Spin–orbit coupling, which is left out, splits a partly filled f shell, and may change the gap and this spectrum markedly.", "The onsets share the error of HSE06's gap. We have no test on such magnets, and in our tests on four magnetic dioxides of actinides HSE06 missed the measured gap by 0.3 eV on average.", "Coordinates of k are in the reciprocal axes of the conventional cell.", "The remaining notes are on the crystal's structure and ground state.", "A partly filled 5f shell has several states in r²SCAN, and a calculation can end in one that is up to 0.1 eV per atom above the lowest, with another gap and another ranking of the magnetic orders.", "The ground state's moments on uranium are the spins alone, without the orbital moments that spin–orbit coupling brings. The real moments on uranium, and their order, may be quite different, or they may vanish.", "r²SCAN puts the filled 5f levels of uranium too high and the empty ones too low, so the real gap may be much wider than r²SCAN's, as it was by 1.5 to 2 eV in our tests of three dioxides.", "r²SCAN+rVV10 can choose the wrong magnetic order, or give one to a crystal that really has none."], "caution": "The crystal's structure or ground state is in some doubt; see the notes after the results.", "values": {"refractive_index_at_long_wavelengths": 2.08, "electronic_permittivity": 4.32, "refractive_index_at_589_nm": 2.14, "refractive_index_at_589_nm_by_polarisation": {"nearly perpendicular to the bc plane": 2.08, "at 6° from c": 2.16, "along b": 2.18}, "birefringence_at_long_wavelengths": 0.086, "birefringence_at_589_nm": 0.099, "abbe_number": 23, "onset_of_direct_absorption_at_1_per_μm_eV": 4.03, "onset_above_band_gap_eV": 0.89, "onset_of_direct_absorption_at_10_per_μm_eV": 5.44, "direct_absorption_at_589_nm_per_μm": 0, "efficiency_of_an_ideal_solar_cell_0.5_μm_thick_by_direct_absorption_percent": 0.6}, "structure": {"cell": {"a": 6.801, "b": 7.885, "c": 13.645, "beta": 91.83}, "sites": [["Hg", "2a", 0, 0, 0], ["Hg", "4e", 0.0006, 0.2046, 0.2629], ["U", "2d", 0.5, 0, 0.5], ["Te", "4e", 0.2083, 0.5328, 0.6701], ["Cl", "4e", 0.1778, 0.658, 0.9404], ["Cl", "4e", 0.334, 0.0535, 0.6683], ["Cl", "4e", 0.3445, 0.2199, 0.927]], "relaxed_in": "r²SCAN+rVV10", "starting_structure": "a calculated one from the Materials Project"}, "ground_state": {"method": "r²SCAN+rVV10", "program": "dft", "energy_above_hull_meV_per_atom": 0, "magnetic_order": "ferromagnetic", "kind_of_order_is_decided_in_this_method": false}, "notes_on_the_results": {"notes": ["Every transition is moved up by 2.08 eV, which makes the least direct gap 3.16 eV, as in HSE06. That is also its band gap, to within 0.02 eV.", "The transition across r²SCAN+rVV10's least direct gap, at the zone-boundary point k = (0.5, 0, 0), is forbidden or nearly so: its Kane energy 2|p|²/m is under 0.01 eV. The first transition at that point whose mean Kane energy is 1 eV or more lies 2.55 eV higher.", "Direct absorption that is under 1 per μm, but can still matter in a thick piece, begins at the least direct gap of 3.16 eV.", "Some polarisation reaches 1 per μm at 4.00 eV, and at 4.08 eV all of them do, a spread of 0.09 eV. The first polarisation lies at 6° from c and the last along b, 90° apart.", "Up to 10 eV, the mean ε₂, smoothed by 0.1 eV, has peaks of 0.45 at 4.9 eV, 13 at 6.1 eV and 4.9 at 8.6 eV.", "Sunlight (AM1.5G) offers 1.2 mA/cm² above the band gap of 3.14 eV, of which a film 500 nm thick on a mirror, with no reflection at its front, absorbs 0.2. With only the radiative loss of a perfect absorber with that gap, a film's efficiency would be 0.6%. That is as uncertain as the absorption near the edge.", "The shift exceeds the gap that it corrects, so the strength of the absorption near the edge is uncertain. Where that absorption is strong, the index is uncertain too, even at long wavelengths. In a magnet one shift for all transitions is crude, and those within an ion's own shell, which colour many such crystals, are missing. With uranium, spin–orbit coupling could lower the edge by anything from almost nothing to about 1.2 eV, and no value from this spectrum is corrected for that. If p, d or f levels of Hg, uranium and Te form a band edge, spin–orbit coupling mixes them, which can brighten a weak or forbidden transition, though not one that parity forbids, and can shrink the spread between polarisations. r²SCAN+rVV10 misplaces the f levels of uranium, so the transitions from or to them are unreliable.", "The remaining notes are on the crystal's structure and ground state.", "The magnetic order is undecided, since the lowest states are too close to rank with confidence.", "The gap depends on the order: in r²SCAN+rVV10 and on the same k-points, another state, with opposed spins and no net moment, has a gap that is 0.06 eV wider."]}, "run_times": {"this_property": ["HSE06 single point with band energies, 2 runs (24 atoms, 12 k-points, bands at 7 k-points, spin-polarised): 17 to 18 min each on 32 vCPUs (AMD EPYC).", "PBEsol+U single point, 2 runs (24 atoms, 4 k-points, spin-polarised): 29 to 96 s each on 4 vCPUs (AMD EPYC).", "PBEsol+U search for the lowest filling of the orbitals (24 atoms, 4 k-points, spin-polarised, light settings): 4.6 min on 4 vCPUs (AMD EPYC).", "r²SCAN+rVV10 single point with independent-particle optics, 2 runs (24 atoms, 48 k-points, spin-polarised): 5.0 min (1 k-point for the optics, 62 empty bands) and 38 min (152 empty bands, k·p interpolation between the k-points) on 16 vCPUs (AMD EPYC).", "Together these used 31 vCPU-hours."]}}